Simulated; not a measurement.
{"formula": "NiPdCuAl", "space_group": "I-4m2", "property": "optical response and colour of a metal", "method": {"name": "r²SCAN", "program": "dft", "known_error": "In our tests on 21 metals, its reflectance near 633 nm missed the measured one by 4 percentage points in the median, but by 19 to 28 in copper, TiN and AuAl₂, and in an earlier test by 38 in VN."}, "notes": ["The spectrum is that of independent particles, without local fields or spin–orbit coupling. The free electrons' damping isn't calculated, but taken as 0.1 eV. The transitions between bands are smeared by 0.1 eV, and their lifetimes, which would smooth peaks and dips, are left out.", "A reflectance is a flat surface's at normal incidence, and the colour is that of its mirror reflection in daylight. They and ε are means over polarisations. The film is free-standing and has that mean ε, and the sunlight is AM1.5G. The sphere is far smaller than the wavelength, and a value for a range is a mean over photon energy. The dip is the lowest clear local minimum from 390 to 750 nm, and its place is only rough.", "r²SCAN puts the filled d bands of Cu too high, so any transitions from them begin too low, in a true metal by some tenths of an eV.", "The lowest plasmon is taken as the first energy at which ε₁ rises through zero with an ε₂ under 2, or under 5 if that zero is sharp. The strongest peak of energy loss can lie far higher. Over 8 eV ε₁ often grazes zero, so the plasmon can be many eV wide, and another zero could have counted. Its energy hasn't been tested against measurement."], "values": {"unscreened_plasma_energy_of_free_electrons_eV": 6.52, "least_unscreened_plasma_energy_over_polarisations_eV": 5.47, "polarisation_of_plasmon_and_onset": "along c", "lowest_plasmon_eV": 16.68, "interband_onset_eV": null, "reflectance_percent": {"450 nm": 58, "550 nm": 56, "633 nm": 62, "650 nm": 63}, "permittivity_at_633_nm": {"ε1": -7.8, "ε2": 16}, "dip_in_reflectance": {"wavelength_nm": 520, "reflectance_percent": 55}, "interband_ε2": {"0.5 eV": 30, "0.75 eV": 18, "1 eV": 21, "1.25 eV": 21, "1.5 eV": 20, "2 eV": 15, "3 eV": 9.0, "5 eV": 5.3}, "plasmonic_quality_−ε1/ε2_at_633_nm": 0.49, "colour_CIELAB": {"L*": 80, "a*": 4, "b*": 0, "C*": 4}, "sunlight_absorbed_by_an_opaque_piece_percent": 35, "daylight_through_a_10_nm_film_percent": 30, "width_of_hyperbolic_range_eV": 0.0, "absorption_of_a_small_sphere_in_water_um2_per_um3": {"400 to 700 nm": 20, "700 to 1350 nm": 5.0}, "mean_interband_ε2_from_800_to_2500_nm": 21}, "structure": {"cell": {"a": 3.86, "c": 6.702}, "sites": [["Ni", "2a", 0, 0, 0], ["Pd", "2b", 0, 0, 0.5], ["Cu", "2c", 0, 0.5, 0.25], ["Al", "2d", 0, 0.5, 0.75]], "relaxed_in": "r²SCAN", "starting_structure": "a calculated one from the Alexandria database"}, "ground_state": {"method": "r²SCAN", "program": "dft", "energy_above_hull_meV_per_atom": 40, "magnetic_order": "none"}, "notes_on_the_results": {"notes": ["The free electrons' plasma energy is 6.52 eV (5.5 across c and 8.2 along c). The plasmon is given for light polarised along c, where the crystal conducts best. That polarisation's ε₁ first rises through zero at 5.31 eV, but with an ε₂ of 4.8 that is too damped to count as a plasmon. With such a loss a zero counts only if its width is under a fifth of its energy, and this one's width is 2.15 eV. The lowest zero that is sharp, or has little loss, is the plasmon at 16.68 eV.", "Up to 8 eV, the mean ε₂ of the transitions between bands has a local peak of 6.3 at 5.8 eV. For light polarised along c, the ε₂ of the transitions between bands is already over 1 at 0.3 eV, the lowest energy that is looked at, so no onset is given. A clear window, in which it stays under 1 just above the plasmon, is looked for only where the plasmon lies under 5 eV.", "At 633 nm, depending on the polarisation, it reflects 59% across c and 69% along c, a contrast of 10 points.", "The absorption of a small sphere of it in water has no strong, clear peak between 0.5 and 5 eV, but rises to 66 μm² per μm³ by 5 eV. The sphere's plasmon needs ε₁ near −3.5 and a small ε₂.", "From 4.67 eV to 5.31 eV, ε₁ is negative for one polarisation and positive for another, and that is the widest of several such stretches. But to count as hyperbolic it has to be larger in size than ε₂ in both, and no such range is 0.05 eV wide. Within that stretch it comes nearest at 4.95 eV, where ε is 0.65 + 5.4i across c and −0.64 + 5.4i along c."]}, "run_times": {"this_property": ["r²SCAN single point with independent-particle optics (4 atoms, 1,152 k-points, 288-point k-mesh for the optics, 58 bands, k·p interpolation between the k-points): 55 s on 4 vCPUs (Intel Xeon)."]}}